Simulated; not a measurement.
{"formula": "CaCu2O4", "space_group": "I4_1/a", "property": "self-trapping of a carrier as a small polaron", "of": {"carrier": "hole"}, "method": {"name": "r²SCAN supercell at one k-point, searched from several distortions in PBEsol, with the carrier's self-interaction avoided by taking its energy from an orbital of the distorted, neutral cell and its forces from a run with a twentieth of it, and corrected for the cell's size", "program": "VASP 6.6.1, with our DFT code for the permittivities, and pydefect 0.10.1 for the correction", "known_error": "In 34 cases in oxides and halides, of which only three were free holes, it agreed with measurement on whether a carrier traps itself."}, "notes": ["The remaining notes are on the crystal's structure and ground state.", "In our tests on oxides and fluorides of Cu or Ag that is beyond divalent, the gap in r²SCAN was typically 45 to 65% narrower than HSE06's, which may itself be too wide."], "caution": "Some of these results are doubtful; see the notes after them.", "structure": {"origin_choice": 2, "cell": {"a": 5.706, "c": 9.391}, "sites": [["Ca", "4a", 0, 0.25, 0.125], ["Cu", "8d", 0, 0, 0.5], ["O", "16f", 0.1423, 0.0246, 0.3257]], "relaxed_in": "r²SCAN", "starting_structure": "a calculated one from the Materials Project"}, "values": {"trapping_energy_eV": null}, "ground_state": {"method": "r²SCAN", "program": "our DFT code", "energy_above_hull_meV_per_atom": 0, "magnetic_order": "none"}, "notes_on_the_results": {"notes": ["The supercell has 84 atoms, and its images lie 10.2 Å apart. In that cell, at one mean-value k-point, away from Γ, VASP relaxed four starting distortions with PBEsol, and then with r²SCAN the lowest that stayed localised and the likeliest that didn't. In r²SCAN, at that k-point, the undistorted cell's highest filled orbital is 75% on O and 23% on Cu, counting only what lies within spheres about the atoms. The hole's level is the energy of the highest filled orbital of the distorted, neutral cell.", "The numbers below aren't settled, and the hole may not be trapped at all, since it is spread over many atoms, and bound only by the correction for the cell's size.", "A localised hole gains only 0.03 eV over a free one at the valence-band top, which is too little to tell whether it traps itself. Its level lies 0.26 eV above that edge, and the distortion costs 0.23 eV of that. In this small cell the hole is on the verge of spreading out, so these numbers are for the lowest-energy structure in which it stayed localised. The true polaron may be a little wider, with a slightly different energy, and its level's depth is less certain than usual.", "18% of its orbital is on one O, with 18% on another O and 12% on one Cu nearby. The first O's 2 bonds to Cu, of 1.83 Å, shorten by between 0.01 and 0.04 Å, and its 2 bonds to Ca, of 2.42 to 2.45 Å, lengthen by between 0.08 and 0.11 Å.", "These energies already include pydefect's correction for the cell's small size, mostly for the ions' polarisation beyond it. It lowers the hole's energy by 0.09 eV and deepens its level by 0.16 eV, but those parts depend on the supercell, and only the totals belong to the crystal. The correction uses a high-frequency permittivity of 6.6 to 11.0 by axis, and a static permittivity of 10.1 to 14.5 by axis.", "Other starting structures left the hole on and around one O (one with 2 Ca and 2 Cu neighbours) but with another distortion, 0.12 eV higher.", "Hopping barrier: not settled, since hops are searched for in PBEsol, which doesn't hold the hole in this state.", "The remaining notes are on the crystal's structure and ground state.", "Learned potentials relaxed some other structures of this formula and put them higher, and DFT didn't calculate them, so one may still be lower."]}, "run_times": {"this_property": ["Our DFT code, r²SCAN single point (14 atoms, 4×4×4 k-mesh): 4 s on 4 vCPUs (AMD EPYC 9R45).", "Our DFT code, r²SCAN DFPT Γ-point phonons, permittivity and Born charges with their ground state (14 atoms, 144 k-points, further k-points of its own for the field's response): 92 s on 16 vCPUs (AMD EPYC).", "pydefect, finite-size charge corrections, 4 runs: 3 to 4 s each on 4 vCPUs (AMD EPYC), summing to 13 s."]}}